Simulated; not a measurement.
{"formula": "La4Ir2Au", "space_group": "Pnma", "property": "relaxed structure and formation energy", "method": {"name": "r²SCAN", "program": "our DFT code", "known_error": "On alloys and other crystals with few anions or none in our tests, it missed measured formation enthalpies by 0.05 eV per atom and volumes by 1.5% on average. Its competing phases and elements may have used any of our builds. Put on one zero, their energies agreed within 0.13 meV per atom in nine of ten, but about one magnetic run in fifty ended in another state."}, "notes": ["A learned potential took the relaxation's first steps, and DFT finished it. No distortion of lower symmetry was looked for, except any that an order of spins or orbitals brings, so the crystal may be unstable against one.", "The values with spin–orbit coupling rest on a further run, with no atom moved. All the others leave it out. In our tests on six compounds, our DFT code and VASP differed by 0.01 eV per atom on average in the coupling's effect on the formation energy.", "The hull is built from a list of measured and predicted phases of these elements, in the same method. Most of those were relaxed by a learned potential and then loosely by DFT, which in a few left the potential's cell as it was.", "In our tests the cohesive energies of 22 transition metals missed by 0.4 eV per atom on average, and a compound carries its elements' errors in proportion.", "The states at the Fermi level are averaged over about 0.1 eV.", "A label such as La1 counts that element's sites, in the structure's order.", "The formation energy is relative to double hcp La, fcc Ir and fcc Au.", "Our list of phases has no other structure of this formula, so none was compared."], "structure": {"cell": {"a": 12.629, "b": 4.281, "c": 15.09}, "sites": [["La", "4c", 0.0148, 0.25, 0.2124], ["La", "4c", 0.1317, 0.25, 0.9765], ["La", "4c", 0.2131, 0.25, 0.6716], ["La", "4c", 0.4198, 0.25, 0.9225], ["Ir", "4c", 0.4219, 0.25, 0.6002], ["Ir", "4c", 0.4269, 0.25, 0.1112], ["Au", "4c", 0.2555, 0.25, 0.3364]], "relaxed_in": "r²SCAN", "before_relaxation": {"source": "a guess, made by putting other elements into another crystal's structure, and relaxing or resizing it with learned potentials", "space_group": "Pnma", "cell": {"a": 12.659, "b": 4.218, "c": 15.004}, "sites": [["La", "4c", 0.0129, 0.25, 0.2128], ["La", "4c", 0.1323, 0.25, 0.976], ["La", "4c", 0.2142, 0.25, 0.6713], ["La", "4c", 0.4183, 0.25, 0.9204], ["Ir", "4c", 0.4237, 0.25, 0.6008], ["Ir", "4c", 0.4267, 0.25, 0.1107], ["Au", "4c", 0.254, 0.25, 0.3348]]}}, "values": {"formation_energy_eV_per_atom": -0.819, "energy_above_hull_meV_per_atom": 0, "cohesive_energy_eV_per_atom": 5.59, "band_gap_eV": 0.0, "states_at_fermi_level_per_eV_per_atom": 0.62, "unenhanced_sommerfeld_coefficient_mJ_per_K2_per_mol_of_atoms": 1.45, "density_g_per_cm3": 9.26, "volume_Å3_per_atom": 29.14, "magnetic_order": "none", "formation_energy_with_spin_orbit_eV_per_atom": -0.795, "band_gap_with_spin_orbit_eV": 0.0, "states_at_fermi_level_with_spin_orbit_per_eV_per_atom": 0.62, "dimensions_of_bonding": 3, "is_polar": false, "nearest_neighbours_Å": {"La–Ir": 2.84, "La–Au": 3.3}, "neighbours": {"La1": "3 Ir (2 at 2.84 and 1 at 2.88 Å), 2 Au at 3.36 and 3.57 Å and 9 La at 3.85 to 4.10 Å", "La2": "3 Ir (1 at 2.89 and 2 at 2.92 Å), 2 Au at 3.33 Å and 8 La at 3.73 to 4.13 Å", "La3": "3 Ir (1 at 2.85 and 2 at 2.92 Å), 2 Au at 3.30 Å and 7 La at 3.97 to 4.13 Å", "La4": "3 Ir (1 at 2.85 and 2 at 2.93 Å), 2 Au at 3.34 Å and 6 La at 3.73 to 3.97 Å", "Ir1": "6 La at 2.84 to 2.92 Å [octahedron, angles 84 to 98°]", "Ir2": "6 La at 2.85 to 2.93 Å [octahedron, angles 81 to 107°]", "Au": "8 La at 3.30 to 3.57 Å"}, "lowest_mixture_of_other_formulas": [{"formula": "La6Ir3Au", "space_group": "P2_1/m", "share_of_atoms": 0.714, "formation_energy_eV_per_atom": -0.776, "structure_is_from": "Alexandria"}, {"formula": "La2IrAu", "space_group": "C2/m", "share_of_atoms": 0.286, "formation_energy_eV_per_atom": -0.896, "structure_is_from": "our own calculations"}], "energy_above_that_mixture_meV_per_atom": -8}, "notes_on_the_results": {"notes": ["The relaxed crystal is itself among the listed phases, one built by analogy with a form of La₄Ir₂Tl.", "No lower state came from starting with parallel or opposed spins."]}, "run_times": {"relaxation_and_ground_state": ["The learned potential PET-MAD, first guess at the structure, which DFT may not use (28 atoms): 17 s on 4 vCPUs (AMD EPYC).", "Our DFT code, r²SCAN single point (28 atoms, 12 k-points, spin-polarised): 70 s on 4 vCPUs (Intel Xeon).", "Our DFT code, r²SCAN single point, 14 runs: from 18 s (28 atoms, 48 k-points, light settings) to 93 s (56 atoms, 24 k-points, spin-polarised, light settings) on 16 vCPUs, summing to 9.8 min.", "Our DFT code, r²SCAN relaxation (28 atoms, 60 k-points, 5 steps): 63 s on 16 vCPUs (Intel Xeon).", "Our DFT code, r²SCAN single point with band energies (28 atoms, 56 k-points, bands at 87 k-points): 83 s on 16 vCPUs (Intel Xeon).", "Our DFT code, r²SCAN single point with density of states (28 atoms, 24 k-points, 192-point k-mesh for the density of states): 60 s on 16 vCPUs (Intel Xeon).", "Our DFT code, r²SCAN+SOC single point with density of states (28 atoms, 24 k-points, 192-point k-mesh for the density of states): 2.9 min on 16 vCPUs (Intel Xeon).", "Together these used 4.4 vCPU-hours."]}}